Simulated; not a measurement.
{"title": "HF breaking the Si–O back bond of (*O)₂SiF₂, on amorphous SiO₂ with 4.1 OH per nm² (after 1 HF), at site 3", "sort": "cleavage of a back bond", "process": "chemical etching, by neutral molecules or atoms in a vacuum, with no ions, light or solvent", "equation": "(*O)₂SiF₂ + HF(g) → (*O)SiF₃ + *OH", "notation": "A star marks an atom that is bound to the rest of the solid, a dot a dangling bond, and (g) one molecule or atom in the gas.", "surface": "amorphous SiO₂ with 4.1 OH per nm². On the reacting Si atom, F took the place of OH. The surface had already been through (*O)₃SiF + HF(g) → (*O)₂SiF₂ + *OH. Each earlier step gave the lowest such product that a search found, whatever its barrier. The values are those of this slab's site 3 alone, and a glass's other sites can differ widely, even with the same formula.", "molecules": ["HF, hydrogen fluoride"], "series": [{"series": "A molecule breaks one of a surface atom's bonds (the proton's relay: none; the surface: amorphous SiO₂ with 4.1 OH per nm²; the site: 3; the bond: to *O (a back bond); the atom's end groups: F₂; the atom's bonds to the solid: 2; the earlier steps: 1 × HF)", "what_changes": "the etchant", "here": "HF"}, {"series": "A molecule breaks one of a surface atom's bonds (the etchant: HF; the surface: amorphous SiO₂ with 4.1 OH per nm²; the site: 3; the bond: to *O (a back bond); the atom's end groups: F₂; the atom's bonds to the solid: 2; the earlier steps: 1 × HF)", "what_changes": "the proton's relay", "here": "none"}, {"series": "A molecule breaks one of a surface atom's bonds (the etchant: HF; the proton's relay: none; the atom's end groups: F₂; the atom's bonds to the solid: 2; the earlier steps: 1 × HF; the kind of bond: one to the solid)", "what_changes": "the surface and its site, and where an atom has unlike bonds the one that breaks", "here": "amorphous SiO₂ with 4.1 OH per nm²; site 3; (*O)₂SiF₂; bond to *O (a back bond)"}, {"series": "A molecule breaks one of a surface atom's bonds (the etchant: HF; the proton's relay: none; the surface: amorphous SiO₂ with 4.1 OH per nm²; the site: 3; the atom's end groups at first: F; the kind of bond: one to the solid; the earlier steps' gas: HF)", "what_changes": "the number of earlier steps on that atom", "here": "1, (*O)₂SiF₂, bond to *O (a back bond)"}], "method": {"slab": "The slab was cut from a glass that the learned potential PET-MAD-S 1.6 quenched from the melt, and that r²SCAN+rVV10 relaxed to zero stress. Its lower part is held, and the cut bonds there are capped with H or OH. That potential chose which silanols to condense, and annealed the top, and r²SCAN+rVV10 then chose among several forms. For this record DFT relaxed all but the 34 held atoms of the slab's 102 (Si₂₉H₁₂O₅₉F₂), in a periodic cell of 12.05 by 12.04 Å at 91° (1.45 nm²) that is 25 Å high.", "dft": "Plane-wave PAW DFT, with a cutoff of 570 eV (around which the plane waves fade out), the Γ point alone, Gaussian smearing of 0.01 eV and a dipole correction. Each gas is one molecule in a box, at the same cutoff. Structures were converged on r²SCAN+rVV10's own forces, to 0.03 eV/Å unless a doubt says otherwise, by our optimiser, in which a learned potential only chooses the next point. Each energy is then a single point with a search for lower electronic states, magnetic ones included. The values in HSE06-D3(BJ), rev-vdW-DF2, RPBE and ωB97M-V are such single points on r²SCAN+rVV10's structures, and not those methods' own minima or saddles. RPBE has no dispersion term, so can put a state that dispersion binds, as it does a large adsorbed molecule, far too high.", "search": "Paths were searched with the potential PET-MAD (PET-MAD-S 1.6, learned from r²SCAN without spin), with D3(BJ) added. From 2 choices of reacting atoms it relaxed 179 poses with the bonds half made, tried to climb from 26 of them to saddles, and drove the bonds from 16 other starts, and found 39 paths, repeats included. 4 of the lowest paths were then tried in DFT. The record gives one that runs downhill from the gas if there is one, and otherwise the lowest, preferring those without side reactions. Each saddle has a negative curvature in DFT, and was followed down on both sides. A lower path, or another reaction altogether, may exist. Any barrier between the gas and the path's start wasn't searched for in DFT. Beside those counts, a second search from 40 new starts, with another learned potential, offered DFT two further paths. The path that is given came from it. The lowest product was also sought by a second search, from new starts.", "clusters": "A value “on a cluster” is the slab's in ωB97M-V, plus the named method's less ωB97M-V's on H5F3O2Si2, which is cut from each structure around the reacting atoms, with H on its 4 cut bonds. A gas is its own cluster. Those runs are the DFT code's, all-electron and scalar-relativistic, with the functionals in x2c-TZVPPall with added diffuse functions, and with no counterpoise correction. CCSD(T) is on restricted Hartree–Fock orbitals, with a frozen core and frozen natural orbitals, in x2c-TZVPPall, and MP2 adds the step to x2c-QZVPPall with diffuse functions, without extrapolating. Whatever the cluster leaves out, such as most of a molecule's binding by dispersion, stays the hybrid's. As a test of the cut, the change from r²SCAN+rVV10 to ωB97M-V in the barrier differs by 0.09 eV between cluster and slab, or 6% of that value. The lowest product has a cluster of its own, around its reacting atoms and any other changed bonds, which is cut from the surface before the step too. No test of that cut is given.", "zero_point_terms": "They are harmonic, from the vibrations of 8 atoms at and around the reacting bonds, with all the others held.", "warnings": "The optimiser's points go through the program's interface for dynamics, which can warn of a trajectory's energy whenever the search jumps to an unrelated structure. A real change of electronic state at a given structure shows against its single point, and is then listed as a doubt."}, "known_errors": ["Where 17 saddles from the same search were set against experiments, mostly for small molecules on silicon and metals, r²SCAN+rVV10's energy from the gas was off by 0.38 eV on average (70% of their mean size), and too low in 16. Against seven measured activation energies of eliminations from silanes, halodisilanes and germanes in the gas, r²SCAN+rVV10 with zero-point terms was off by 0.18 eV on average (8%), and missed our mark on the changes between like reactions (0.28 eV off, or about 100% of their mean size). On those molecules ωB97M-V (7%) and CCSD(T) (5%) met our marks. The highest step of one atom's removal didn't predict the measured activation energies of eight whole etches of Si and SiO₂, and missed our mark. Three of those, all by halogens or their atoms, had a stage for which no path to a stable product was found, and the other five were off by 0.8 eV on average (about 80%).", "In a random 44 steps with a whole barrier, a harder search from another seed moved that by a mean 0.04 eV (3%), and lowered no highest saddle by over 0.05 eV, but in two it found only a barrier 0.3 or 0.5 eV (5 or 48%) higher. Of eight with a partial or stray path, it lowered one by 1.05 eV (75% of those barriers' mean). Of 11 with no barrier, it gave a saddle in one. ", "Energies are electronic ones, extrapolated to no smearing, with no zero-point, thermal or entropy terms and no spin–orbit coupling. They hold for this slab and coverage, and the slab's size wasn't varied for this case.", "A surface that earlier steps prepared may not be in its lowest form. "], "doubts": ["This is one patch of 1.5 nm² of one glass, whose sites differ from each other and from other patches'. It has strained small rings, and hollows about 5 Å deep."], "reacting_bonds": {"mechanism_searched": "The reacting Si atom gains F, and the O atom from which it parts gains H.", "site_and_mechanism": "directly", "bonds_to_form": ["Si79–F103", "O80–H104"], "bonds_to_break": ["F103–H104", "Si79–O80"]}, "outcome": "One saddle was found on the path.", "values": [{"quantity": "barrier", "definition": "The energy of the saddle less that of the adsorbed complex. The path itself starts 0.34 eV above the latter, and no barrier between those two was calculated.", "eV": {"r²SCAN+rVV10": 1.46, "CCSD(T) on a cluster": 1.63, "HSE06-D3(BJ)": 1.55, "rev-vdW-DF2": 1.45, "RPBE": 1.47, "ωB97M-V": 1.51}, "agreement": "The slab's 4 methods with dispersion span 0.10 eV, or 7% of r²SCAN+rVV10's value.", "zero_point_term_to_add_eV": {"r²SCAN+rVV10": -0.07}}, {"quantity": "saddle's energy from the gas", "definition": "The energy of the saddle less that of the reactants apart. It's negative where the saddle lies below the gas's level.", "eV": {"r²SCAN+rVV10": 0.7, "CCSD(T) on a cluster": 0.98, "HSE06-D3(BJ)": 0.87, "rev-vdW-DF2": 0.76, "RPBE": 1.14, "ωB97M-V": 0.85}, "agreement": "The slab's 4 methods with dispersion agree on the sign, and span 0.17 eV, or 24% of r²SCAN+rVV10's value. RPBE, without dispersion, has the same sign as r²SCAN+rVV10.", "zero_point_term_to_add_eV": {"r²SCAN+rVV10": 0.01}}, {"quantity": "reverse barrier", "definition": "The energy of the saddle less that of the path's end.", "eV": {"r²SCAN+rVV10": 1.3, "CCSD(T) on a cluster": 1.49, "HSE06-D3(BJ)": 1.37, "rev-vdW-DF2": 1.27, "RPBE": 1.51, "ωB97M-V": 1.38}, "agreement": "The slab's 4 methods with dispersion span 0.11 eV, or 8% of r²SCAN+rVV10's value.", "zero_point_term_to_add_eV": {"r²SCAN+rVV10": -0.08}}, {"quantity": "adsorption energy", "definition": "The energy of the adsorbed complex less that of the reactants apart. It's negative where the gas binds, before it reacts. Only places near the reacting sites were searched.", "eV": {"r²SCAN+rVV10": -0.76, "CCSD(T) on a cluster": -0.65, "HSE06-D3(BJ)": -0.68, "rev-vdW-DF2": -0.69}, "zero_point_term_to_add_eV": {"r²SCAN+rVV10": 0.08}}, {"quantity": "reaction energy", "definition": "The energy of the path's end less that of the reactants apart. It's negative where the step releases energy. The product is the minimum in which this path ends, and may not be the lowest.", "eV": {"r²SCAN+rVV10": -0.6, "CCSD(T) on a cluster": -0.51, "HSE06-D3(BJ)": -0.5, "rev-vdW-DF2": -0.5, "RPBE": -0.37, "ωB97M-V": -0.53}, "agreement": "The slab's 4 methods with dispersion agree on the sign, and span 0.10 eV, or 17% of r²SCAN+rVV10's value. RPBE, without dispersion, has the same sign as r²SCAN+rVV10.", "zero_point_term_to_add_eV": {"r²SCAN+rVV10": 0.08}}, {"quantity": "reaction energy to the lowest product found", "definition": "The same equation's energy, to the lowest product of a separate search over sites and conformers, which a learned potential proposed and DFT relaxed. No path to that product was calculated. This case's series take this value. Its route or site: directly. In it O70 is bonded to H104 and Si72; Si79 is bonded to F100, F103, F101 and O80; F103 is bonded to Si79; H104 is bonded to O70.", "eV": {"CCSD(T) on a cluster": -0.54, "HSE06-D3(BJ)": -0.56, "rev-vdW-DF2": -0.58, "RPBE": -0.44, "ωB97M-V": -0.58}}], "rate_constants": {"about": "log₁₀ of rates in s⁻¹ over one saddle at one site, by harmonic transition-state theory. Each takes its method's energies, and r²SCAN+rVV10's quantum vibrations of the atoms that the zero-point terms cover, with those under 50 cm⁻¹ raised to that. The spread is that of the methods with dispersion. It isn't the whole error, since tunnelling, other paths, anharmonic motion and the other atoms' entropy are left out. None is given where a barrier is too low for the theory, or from a molecule that the method binds by under 3kT. They haven't been checked against measurements, and aren't rates of growth or etching.", "tables": [{"of": "From the gas over the saddle. It's for a free site and an ideal gas at 1 Torr, and holds while adsorbed molecules mostly desorb again. None is given where they would mostly fill the site.", "rates": [{"celsius": 25, "log10_per_second": {"r²SCAN+rVV10": null, "CCSD(T) on a cluster": -13.9, "HSE06-D3(BJ)": null, "rev-vdW-DF2": null, "RPBE": -16.7, "ωB97M-V": null}}, {"celsius": 250, "log10_per_second": {"r²SCAN+rVV10": -4.4, "CCSD(T) on a cluster": -7.0, "HSE06-D3(BJ)": -6.0, "rev-vdW-DF2": -4.9, "RPBE": -8.6, "ωB97M-V": -5.8}, "spread_in_decades": 2.6}, {"celsius": 600, "log10_per_second": {"r²SCAN+rVV10": -1.7, "CCSD(T) on a cluster": -3.3, "HSE06-D3(BJ)": -2.6, "rev-vdW-DF2": -2.0, "RPBE": -4.2, "ωB97M-V": -2.5}, "spread_in_decades": 1.6}]}, {"of": "From the adsorbed complex over the saddle. The molecule can desorb instead, so this doesn't rank gases by how readily they react.", "rates": [{"celsius": 25, "log10_per_second": {"r²SCAN+rVV10": -11.1, "CCSD(T) on a cluster": -13.9, "HSE06-D3(BJ)": -12.5, "rev-vdW-DF2": -10.9, "RPBE": -11.3, "ωB97M-V": -11.9}, "spread_in_decades": 3.0}, {"celsius": 250, "log10_per_second": {"r²SCAN+rVV10": -1.0, "CCSD(T) on a cluster": -2.6, "HSE06-D3(BJ)": -1.8, "rev-vdW-DF2": -0.9, "RPBE": -1.1, "ωB97M-V": -1.4}, "spread_in_decades": 1.7}, {"celsius": 600, "log10_per_second": {"r²SCAN+rVV10": 4.4, "CCSD(T) on a cluster": 3.5, "HSE06-D3(BJ)": 3.9, "rev-vdW-DF2": 4.5, "RPBE": 4.3, "ωB97M-V": 4.1}, "spread_in_decades": 1.0}]}, {"of": "Backwards from the path's end over the saddle.", "rates": [{"celsius": 25, "log10_per_second": {"r²SCAN+rVV10": -8.8, "CCSD(T) on a cluster": -11.9, "HSE06-D3(BJ)": -9.9, "rev-vdW-DF2": -8.1, "RPBE": -12.3, "ωB97M-V": -10.0}, "spread_in_decades": 3.8}, {"celsius": 250, "log10_per_second": {"r²SCAN+rVV10": 0.0, "CCSD(T) on a cluster": -1.8, "HSE06-D3(BJ)": -0.6, "rev-vdW-DF2": 0.4, "RPBE": -2.0, "ωB97M-V": -0.7}, "spread_in_decades": 2.2}, {"celsius": 600, "log10_per_second": {"r²SCAN+rVV10": 4.7, "CCSD(T) on a cluster": 3.6, "HSE06-D3(BJ)": 4.3, "rev-vdW-DF2": 4.9, "RPBE": 3.4, "ωB97M-V": 4.2}, "spread_in_decades": 1.3}]}]}, "states": {"about": "All of these are r²SCAN+rVV10's, unless a key names another method. An atom's number is its place in the cell, and a bonded neighbour is any atom within about 1.3 times the sum of the covalent radii, which at a saddle can be a mere contact. Energies count from the surface before the step, with any arriving gas far away. An imaginary wavenumber is from DFT's curvature along a direction that the optimiser's model gave, so its size is a lower limit. Stiff vibrations are the harmonic ones above 1300 cm⁻¹, of the atoms around the reacting bonds alone. A slab's gap and edges are those of the whole thin slab at its k-points, surface states and underside included, so they aren't the material's own. Where a molecule has no bound empty level, its LUMO is a state of its box. The dipole is the whole cell's, and is positive where its positive end is on top.", "in_order": [{"state": "the surface before the step", "is": "a minimum", "lengths_Å": {"Si79–O80": 1.61}, "bonded_neighbours_Å": {"Si79": "F101 1.57, F100 1.57, O80 1.61, O70 1.61", "O80": "Si79 1.61, Si75 1.62"}, "bader_charges_e": {"Si79": 3.37, "O80": -1.67}, "gap_eV": {"r²SCAN+rVV10": 6.26, "HSE06-D3(BJ)": 7.39}, "band_edges_from_the_vacuum_eV": {"r²SCAN+rVV10": {"highest_filled": -8.37, "lowest_empty": -2.11}, "HSE06-D3(BJ)": {"highest_filled": -9.3, "lowest_empty": -1.92}}, "dipole_e_Å": -0.67, "angles_deg": {"Si79–O80–Si75": 134}}, {"state": "the arriving gas", "is": "a molecule of HF", "lengths_Å": {"F103–H104": 0.92}, "stiff_vibrations_per_cm": [4095], "bonded_neighbours_Å": {"F103": "H104 0.92", "H104": "F103 0.92"}, "bader_charges_e": {"F103": -0.72, "H104": 0.72}, "homo_lumo_gap_eV": {"r²SCAN+rVV10": 9.73, "HSE06-D3(BJ)": 10.74}}, {"state": "the adsorbed complex", "is": "a minimum off the path, the lowest that was found with the gas whole, which may lie at another site", "energy_eV": -0.76, "lengths_Å": {"F103–H104": 0.98, "H104–O96": 1.5, "F103–H93": 1.96}, "stiff_vibrations_per_cm": [2970], "bonded_neighbours_Å": {"H93": "O92 0.97", "O96": "H97 0.97, Si72 1.65", "F103": "H104 0.98", "H104": "F103 0.98"}, "bader_charges_e": {"H93": 0.64, "O96": -1.45, "F103": -0.79, "H104": 0.74, "sum over the atoms from the gas": -0.04}, "gap_eV": {"r²SCAN+rVV10": 6.35, "HSE06-D3(BJ)": 7.48}, "dipole_e_Å": -0.84}, {"state": "the path's start", "is": "a minimum", "energy_eV": -0.42, "lengths_Å": {"Si79–F103": 3.39, "O80–H104": 2.66, "F103–H104": 0.95, "Si79–O80": 1.62}}, {"state": "the saddle", "is": "a saddle", "energy_eV": 0.7, "lengths_Å": {"Si79–F103": 1.9, "O80–H104": 1.17, "F103–H104": 1.2, "Si79–O80": 1.77}, "angles_deg": {"H104–F103–Si79": 75, "O80–Si79–F103": 72, "F103–H104–O80": 132, "Si79–O80–H104": 81}, "imaginary_wavenumber_per_cm": 692, "stiff_vibrations_per_cm": [1931], "bonded_neighbours_Å": {"Si79": "F101 1.58, F100 1.60, F103 1.90, O70 1.62, O80 1.77", "O80": "H104 1.17, Si75 1.67, Si79 1.77", "F103": "H104 1.20, Si79 1.90", "H104": "O80 1.17, F103 1.20"}, "bader_charges_e": {"Si79": 3.37, "O80": -1.58, "F103": -0.79, "H104": 0.68, "sum over the atoms from the gas": -0.12}, "gap_eV": {"r²SCAN+rVV10": 6.17, "HSE06-D3(BJ)": 7.32}, "dipole_e_Å": -0.72}, {"state": "the path's end", "is": "a minimum", "energy_eV": -0.6, "lengths_Å": {"Si79–F103": 1.57, "O80–H104": 0.96, "F103–H104": 2.64, "Si79–O80": 3.12}, "stiff_vibrations_per_cm": [3892], "bonded_neighbours_Å": {"Si79": "F100 1.56, F103 1.57, F101 1.58, O70 1.60", "O80": "H104 0.96, Si75 1.61", "F103": "Si79 1.57", "H104": "O80 0.96"}, "bader_charges_e": {"Si79": 3.38, "O80": -1.43, "F103": -0.86, "H104": 0.62, "sum over the atoms from the gas": -0.24}, "gap_eV": {"r²SCAN+rVV10": 6.24, "HSE06-D3(BJ)": 7.36}, "dipole_e_Å": -0.48}]}, "structures": {"about": "Positions in Å of the reacting groups and the atoms that hold them, with the vacuum along +z. The minima and saddles are r²SCAN+rVV10's. The slab is periodic in its plane, so two bonded atoms may be printed a cell apart.", "the path's start": "O70 9.77 7.08 14.91; Si75 12.87 8.45 14.50; Si79 10.42 7.96 16.09; O80 11.99 8.27 15.85; F100 9.65 9.32 16.17; F101 10.27 7.24 17.47; F103 12.16 5.08 15.64; H104 12.61 5.77 15.16", "the saddle": "O70 9.56 7.15 14.93; Si75 12.94 8.51 14.47; Si79 10.37 7.92 16.11; O80 12.11 8.18 15.88; F100 10.00 9.43 15.73; F101 9.78 7.91 17.57; F103 11.27 6.31 16.58; H104 12.14 7.08 16.27", "the path's end": "O70 9.18 7.31 15.02; Si75 12.94 8.47 14.58; Si79 9.14 8.13 16.40; O80 12.22 8.32 16.02; F100 9.56 9.62 16.19; F101 7.66 8.10 16.96; F103 10.02 7.47 17.51; H104 12.49 7.62 16.62"}, "run_times": ["r²SCAN+rVV10 relaxation, with the learned potential PET-MAD choosing the steps, 14 runs (100 to 104 atoms): 42 to 147 s each on 16 vCPUs (AMD EPYC, AMD EPYC 9755, Intel Xeon, Intel Xeon 6975P-C).", "r²SCAN+rVV10 single point, with a search for lower electronic states, 17 runs (100 to 104 atoms): 35 to 144 s each on 16 vCPUs (AMD EPYC, AMD EPYC 9755, Intel Xeon).", "search for the lowest product with the learned potential PET-MAD and D3(BJ), 2 runs (102 to 104 atoms): 658 to 661 s each on 16 vCPUs (AMD EPYC).", "r²SCAN+rVV10 relaxation of a molecule in the DFT code, with the learned potential PET-MAD choosing the steps (2 atoms): 11 s on 8 vCPUs (AMD EPYC).", "r²SCAN+rVV10 single point of a molecule in the DFT code, with a search for lower electronic states (2 atoms): 17 s on 8 vCPUs (AMD EPYC).", "relaxations with the learned potential PET-MAD and D3(BJ) (102 atoms): 401 s on 8 vCPUs (AMD EPYC).", "search for the step's paths with the learned potential PET-MAD and D3(BJ) (104 atoms): 3,095 s on 16 vCPUs (AMD EPYC).", "starts for a second search with the learned potential PET-MAD and D3(BJ) (104 atoms): 347 s on 8 vCPUs (Intel Xeon).", "searches for saddles and their ends with a learned potential, and not DFT (104 atoms): 69 s on one shared H100.", "single points on a second search's paths with the learned potential PET-MAD and D3(BJ) (104 atoms): 136 s on 4 vCPUs (AMD EPYC).", "r²SCAN+rVV10 search for saddles and their ends in the DFT code, with the learned potential PET-MAD choosing the steps (104 atoms): 723 s on 16 vCPUs (AMD EPYC).", "first guesses at the step's saddles with the learned potential PET-MAD and D3(BJ) (104 atoms): 410 s on 16 vCPUs (Intel Xeon).", "relaxations with a learned potential, and not DFT (104 atoms): 60 s on one shared H100.", "checks of the proposed structures with the learned potential PET-MAD and D3(BJ) (104 atoms): 34 s on 8 vCPUs (AMD EPYC).", "rev-vdW-DF2 single point, with a search for lower electronic states, 2 runs (102 to 104 atoms): 38 to 71 s each on 16 vCPUs (AMD EPYC, Intel Xeon).", "RPBE single point, with a search for lower electronic states, 2 runs (102 to 104 atoms): 45 to 54 s each on 16 vCPUs (Intel Xeon).", "HSE06-D3(BJ) single point, with a search for lower electronic states, 2 runs (102 to 104 atoms): 176 to 483 s each on 16 vCPUs (AMD EPYC, Intel Xeon).", "ωB97M-V single point, with a search for lower electronic states, 2 runs (102 to 104 atoms): 630 to 881 s each on 16 vCPUs (Intel Xeon).", "rev-vdW-DF2 single point of a molecule in the DFT code, with a search for lower electronic states (2 atoms): 9 s on 8 vCPUs (AMD EPYC).", "RPBE single point of a molecule in the DFT code, with a search for lower electronic states (2 atoms): 6 s on 8 vCPUs (AMD EPYC).", "HSE06-D3(BJ) single point of a molecule in the DFT code, with a search for lower electronic states (2 atoms): 12 s on 8 vCPUs (AMD EPYC).", "ωB97M-V single point of a molecule in the DFT code, with a search for lower electronic states (2 atoms): 30 s on 8 vCPUs (AMD EPYC).", "rev-vdW-DF2 single points on 3 structures in the DFT code, with a search for lower electronic states (104 atoms): 117 s on 16 vCPUs (Intel Xeon).", "RPBE single points on 3 structures in the DFT code, with a search for lower electronic states (104 atoms): 80 s on 16 vCPUs (Intel Xeon).", "HSE06-D3(BJ) single points on 3 structures in the DFT code, with a search for lower electronic states (104 atoms): 719 s on 16 vCPUs (Intel Xeon).", "ωB97M-V single points on 3 structures in the DFT code, with a search for lower electronic states (104 atoms): 1,244 s on 16 vCPUs (AMD EPYC).", "r²SCAN+rVV10 force constants by finite differences in the DFT code, 4 runs (102 to 104 atoms): 323 to 959 s each on 16 vCPUs (AMD EPYC, Intel Xeon).", "r²SCAN+rVV10 force constants by finite differences in the DFT code (2 atoms): 25 s on 8 vCPUs (AMD EPYC).", "single points of a molecule or a capped cluster in HSE06-D3(BJ), ωB97M-V, r²SCAN+rVV10, in a triple-zeta basis, in the DFT code, 7 runs (2 to 12 atoms): 3 to 22 s each on 8 vCPUs (AMD EPYC, Intel Xeon).", "CCSD(T) of a molecule or a capped cluster in a triple-zeta basis, with MP2 in a quadruple-zeta one, in the DFT code, 6 runs (10 to 12 atoms): 23 to 41 s each on 16 vCPUs (AMD EPYC, Intel Xeon).", "CCSD(T) of a molecule or a capped cluster in a triple-zeta basis, with MP2 in a quadruple-zeta one, in the DFT code (2 atoms): 4 s on 8 vCPUs (AMD EPYC)."]}